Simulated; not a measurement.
{"formula": "ScSi2", "space_group": "I4_1/amd", "property": "optical response and colour of a metal", "method": {"name": "r²SCAN", "program": "dft", "known_error": "In our tests on 21 metals, its reflectance near 633 nm missed the measured one by 4 percentage points in the median, but by 19 to 28 in copper, TiN and AuAl₂, and in an earlier test by 38 in VN."}, "notes": ["The spectrum is that of independent particles, without local fields or spin–orbit coupling. The free electrons' damping isn't calculated, but taken as 0.1 eV. The transitions between bands are smeared by 0.1 eV, and their lifetimes, which would smooth peaks and dips, are left out.", "A reflectance is a flat surface's at normal incidence, and the colour is that of its mirror reflection in daylight. They and ε are means over polarisations. The film is free-standing and has that mean ε, and the sunlight is AM1.5G. The sphere is far smaller than the wavelength, and a value for a range is a mean over photon energy.", "The lowest plasmon is taken as the first energy at which ε₁ rises through zero with an ε₂ under 2, or under 5 if that zero is sharp. The strongest peak of energy loss can lie far higher. Over 8 eV ε₁ often grazes zero, so the plasmon can be many eV wide, and another zero could have counted. Its energy hasn't been tested against measurement."], "values": {"unscreened_plasma_energy_of_free_electrons_eV": 4.86, "least_unscreened_plasma_energy_over_polarisations_eV": 2.71, "polarisation_of_plasmon_and_onset": "across c", "lowest_plasmon_eV": 17.32, "interband_onset_eV": null, "reflectance_percent": {"450 nm": 49, "550 nm": 52, "633 nm": 53, "650 nm": 53}, "permittivity_at_633_nm": {"ε1": 1.8, "ε2": 21}, "interband_ε2": {"0.5 eV": 71, "0.75 eV": 40, "1 eV": 22, "1.25 eV": 21, "1.5 eV": 16, "2 eV": 20, "3 eV": 15, "5 eV": 12}, "colour_CIELAB": {"L*": 77, "a*": 0, "b*": 3, "C*": 3}, "sunlight_absorbed_by_an_opaque_piece_percent": 41, "daylight_through_a_10_nm_film_percent": 24, "width_of_hyperbolic_range_eV": 0.0, "absorption_of_a_small_sphere_in_water_um2_per_um3": {"400 to 700 nm": 14, "700 to 1350 nm": 6.4}, "mean_interband_ε2_from_800_to_2500_nm": 30}, "structure": {"origin_choice": 2, "cell": {"a": 3.695, "c": 29.663}, "sites": [["Sc", "8e", 0, 0.25, 0.0519], ["Si", "4a", 0, 0.75, 0.125], ["Si", "4b", 0, 0.25, 0.375], ["Si", "8e", 0, 0.25, 0.2253]], "relaxed_in": "r²SCAN", "starting_structure": "a calculated one from the Alexandria database"}, "ground_state": {"method": "r²SCAN", "program": "dft", "energy_above_hull_meV_per_atom": 76, "magnetic_order": "none"}, "notes_on_the_results": {"notes": ["The free electrons' plasma energy is 4.86 eV (5.6 across c and 2.7 along c). The plasmon is given for light polarised across c, where the crystal conducts best. That polarisation's ε₁ first rises through zero at 1.76 eV, but with an ε₂ of 18 that is too damped to count as a plasmon. The lowest zero that is sharp, or has little loss, is the plasmon at 17.32 eV.", "For light polarised across c, the ε₂ of the transitions between bands is already over 1 at 0.3 eV, the lowest energy that is looked at, so no onset is given. A clear window, in which it stays under 1 just above the plasmon, is looked for only where the plasmon lies under 5 eV.", "At 633 nm, by axis, ε is −0.32 + 20i across c and 6.1 + 23i along c.", "The absorption of a small sphere of it in water has no strong, clear peak between 0.5 and 5 eV, but rises to 42 μm² per μm³ by 5 eV. The sphere's plasmon needs ε₁ near −3.5 and a small ε₂.", "From 2.67 eV to 3.51 eV, ε₁ is negative for one polarisation and positive for another, and that is the widest of several such stretches. But to count as hyperbolic it has to be larger in size than ε₂ in both, and no such range is 0.05 eV wide. Within that stretch it comes nearest at 3.00 eV, where ε is 3.0 + 14i across c and −2.7 + 17i along c."]}, "run_times": {"this_property": ["r²SCAN single point with independent-particle optics (12 atoms, 288 k-points, 81 empty bands): 9.0 min on 4 vCPUs (AMD EPYC)."]}}